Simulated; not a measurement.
{"formula": "CdSe", "space_group": "F-43m", "property": "Bader charges", "method": {"name": "r²SCAN+rVV10, with Bader's analysis of the density", "program": "our DFT code", "known_error": "In our tests on over 100 crystals, our DFT code's and VASP's mean charges of an element differed by 0.01 e in the median, and by about 0.3 e at most, in perchlorates, where our DFT code's match a calculation with all the electrons."}, "notes": ["A Bader charge is not an oxidation state: in a salt it's usually smaller, and in an alloy it also counts how the atoms share the space.", "Our own script averages the atoms' charges, and gives any maximum of the density on a bond between two like atoms of a non-metal or metalloid to those atoms."], "caution": "The crystal's structure or ground state is in some doubt; see the notes after the results.", "values": {"mean_charges_e": {"Cd": 0.81, "Se": -0.81}, "mean_basin_volumes_Å3": {"Cd": 22.2, "Se": 34.6}}, "structure": {"cell": {"a": 6.102}, "sites": [["Cd", "4a", 0, 0, 0], ["Se", "4c", 0.25, 0.25, 0.25]], "relaxed_in": "r²SCAN+rVV10", "starting_structure": "a calculated one from the Materials Project"}, "ground_state": {"method": "r²SCAN+rVV10", "program": "our DFT code", "energy_above_hull_meV_per_atom": 0, "magnetic_order": "none"}, "notes_on_the_results": {"notes": ["The remaining notes are on the crystal's structure and ground state.", "At its size, the gap in r²SCAN+rVV10 is typically 20 to 40% too narrow, by our tests, and can be under half the real one."]}, "run_times": {"this_property": ["Our DFT code, r²SCAN+rVV10 single point with Bader charges (2 atoms, 9×9×9 k-mesh): 3 s on 4 vCPUs (AMD EPYC)."]}}